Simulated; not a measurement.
{"formula": "U2Rh3Si5", "space_group": "Ibam", "property": "relaxed structure and formation energy", "method": {"name": "r²SCAN", "program": "dft", "known_error": "On compounds of Pa to Cm in our tests, with or without rVV10, it missed over 50 measured formation enthalpies by 0.07 to 0.08 eV per atom and 147 volumes by 2.2% on average."}, "notes": ["The values with spin–orbit coupling rest on a further run, with no atom moved and the spins started along c. All the others leave it out. With Pa to Cm we haven't tested the coupling's effect on the formation energy, which can differ much between functionals.", "The hull is built from a list of measured and predicted phases of these elements, in the same method. Most of those were relaxed by a learned potential and then loosely by DFT, which in a few left the potential's cell as it was.", "In our tests the cohesive energies of 22 transition metals missed by 0.4 eV per atom on average, and a compound carries its elements' errors in proportion.", "In our tests the cohesive energies of Th to Cm missed by up to 1 eV per atom.", "The states at the Fermi level are averaged over about 0.1 eV.", "A label such as Rh1 counts that element's sites, in the structure's order.", "The formation energy is relative to α-U, fcc Rh and diamond Si.", "Our list of phases has no other structure of this formula, so none was compared.", "A partly filled 5f shell has several states in r²SCAN, and a calculation can end in one that is up to 0.1 eV per atom above the lowest, with another gap and another ranking of the magnetic orders. In our tests, r²SCAN's volumes for metals with moments on uranium ran from 4% too small to 7% too large.", "The moments on uranium are the spins alone, without the orbital moment, which opposes the spin and is usually as large or larger. The real moments on uranium, and their order, may be quite different, and in many such metals they vanish.", "Uranium has no stable isotope, so this crystal is radioactive.", "DFT can miss strong correlation in the 5f bands of uranium, so the real states at the Fermi level may be quite different.", "r²SCAN can give a metal moments that are too large, or that the real one lacks, and can choose the wrong order."], "values": {"formation_energy_eV_per_atom": -0.837, "energy_above_hull_meV_per_atom": 0, "cohesive_energy_eV_per_atom": 5.9, "band_gap_eV": 0.0, "states_at_fermi_level_per_eV_per_atom": 0.62, "unenhanced_sommerfeld_coefficient_mJ_per_K2_per_mol_of_atoms": 1.46, "density_g_per_cm3": 9.27, "volume_Å3_per_atom": 16.58, "magnetic_order": "antiferromagnetic", "kind_of_order_is_decided_in_this_method": true, "net_moment_μB_per_formula_unit": 0.0, "formation_energy_with_spin_orbit_eV_per_atom": -0.837, "band_gap_with_spin_orbit_eV": 0.0, "states_at_fermi_level_with_spin_orbit_per_eV_per_atom": 0.69, "dimensions_of_bonding": 3, "is_polar": false, "nearest_neighbours_Å": {"Rh–Si": 2.36, "U–Si": 2.97}, "neighbours": {"U": "10 Si at 2.97 to 3.20 Å and 7 Rh at 3.09 to 3.41 Å", "Rh1": "6 Si (4 at 2.44 and 2 at 2.55 Å), 2 Rh at 2.89 Å and 4 U at 3.41 Å", "Rh2": "5 Si (1 at 2.36, 2 at 2.42 and 2 at 2.43 Å) and 5 U at 3.09 to 3.40 Å", "Si1": "4 Rh at 2.43 Å, 2 Si at 2.89 Å and 4 U at 3.09 Å", "Si2": "3 Rh (2 at 2.42 and 1 at 2.55 Å), 4 Si (2 at 2.50 and 2 at 2.89 Å) and 4 U (2 at 3.19 and 2 at 3.20 Å)", "Si3": "3 Rh (1 at 2.36 and 2 at 2.44 Å), 2 Si at 2.50 Å and 4 U (1 at 2.97, 2 at 3.12 and 1 at 3.15 Å)"}, "lowest_mixture_of_other_formulas": [{"formula": "URhSi3", "space_group": "I4mm", "share_of_atoms": 0.5, "formation_energy_eV_per_atom": -0.659, "structure_is_by_analogy": true}, {"formula": "URh2Si2", "space_group": "I4/mmm", "share_of_atoms": 0.5, "formation_energy_eV_per_atom": -0.978, "structure_is_from": "the Materials Project"}], "energy_above_that_mixture_meV_per_atom": -19}, "structure": {"cell": {"a": 9.854, "b": 11.637, "c": 5.783}, "sites": [["U", "8j", 0.2286, 0.3678, 0], ["Rh", "4a", 0, 0, 0.25], ["Rh", "8j", 0.1069, 0.6415, 0], ["Si", "4b", 0.5, 0, 0.25], ["Si", "8g", 0, 0.2189, 0.25], ["Si", "8j", 0.1572, 0.1041, 0]], "relaxed_in": "r²SCAN", "before_relaxation": {"source": "a calculated one from the Materials Project", "space_group": "C2/c", "cell": {"a": 11.352, "b": 11.719, "c": 5.756, "beta": 119.79}, "sites": [["U", "8f", 0.2306, 0.1347, 0.2351], ["Rh", "4e", 0, 0.4998, 0.25], ["Rh", "8f", 0.1029, 0.1417, 0.6236], ["Si", "4e", 0, 0.011, 0.25], ["Si", "4e", 0, 0.2789, 0.25], ["Si", "4e", 0, 0.7111, 0.25], ["Si", "8f", 0.161, 0.3956, 0.1641]]}}, "notes_on_the_results": {"notes": ["DFT reaches this structure both by itself and after a learned potential has taken the relaxation's first steps. No distortion of lower symmetry was looked for, except any that an order of spins or orbitals brings, so the crystal may be unstable against one.", "The crystal's relaxation began in space group C2/c with 20 atoms in the primitive cell, and ended within 0.03 Å of the higher symmetry of space group Ibam.", "The relaxed crystal is itself among the listed phases, one from the Materials Project, and the Materials Project or the COD lists a sample in that entry's space group, which needn't be the relaxed crystal's."]}, "run_times": {"relaxation_and_ground_state": ["r²SCAN single point, 3 runs (20 atoms): from 69 s (144 k-points, light settings) to 3.5 min (32 k-points, spin-polarised) on 4 vCPUs (AMD EPYC), summing to 7.7 min.", "r²SCAN single point, 12 runs (spin-polarised): from 74 s (20 atoms, 144 k-points, light settings) to 10 min (40 atoms, 72 k-points, light settings) on 16 vCPUs (AMD EPYC), summing to 50 min.", "r²SCAN relaxation, 6 runs (spin-polarised): from 2.4 min (20 atoms, 45 k-points, 5 steps) to 31 min (40 atoms, 60 k-points, 10 steps) on 16 vCPUs (AMD EPYC), summing to 1.9 h.", "r²SCAN single point with band energies (20 atoms, 288 k-points, bands at 139 k-points, spin-polarised): 11 min on 16 vCPUs (AMD EPYC).", "r²SCAN single point with density of states (20 atoms, 75 k-points, 600-point k-mesh for the density of states, spin-polarised): 2.4 min on 16 vCPUs (AMD EPYC).", "r²SCAN+SOC single point with density of states (20 atoms, 75 k-points, 600-point k-mesh for the density of states): 37 min on 16 vCPUs (AMD EPYC).", "Together these used 58 vCPU-hours."]}}